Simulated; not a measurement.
{"formula": "ScZrFeIr", "space_group": "F-43m", "property": "altermagnetism and spin splitting", "method": {"name": "r²SCAN", "program": "dft", "known_error": "Its classing of a given order agreed with a second analysis for all 137 antiferromagnets in our tests, so it is as sure as the calculated order and structure."}, "notes": ["The values leave out spin–orbit coupling.", "The remaining notes are on the crystal's structure and ground state.", "r²SCAN puts the magnetic metals Cr, Fe and Co too low in energy beside many of their compounds, so one that has been made can seem unstable, most of all where that element is among its competing phases.", "r²SCAN can give a metal moments that are too large, or that the real one lacks, and can choose the wrong order."], "caution": "The crystal's structure or ground state is in some doubt; see the notes after the results.", "structure": {"cell": {"a": 6.428}, "sites": [["Sc", "4a", 0, 0, 0], ["Zr", "4b", 0.5, 0.5, 0.5], ["Fe", "4c", 0.25, 0.25, 0.25], ["Ir", "4d", 0.75, 0.75, 0.75]], "relaxed_in": "r²SCAN", "starting_structure": "a calculated one from the Alexandria database"}, "values": {"is_altermagnet": false, "largest_spin_moment_within_a_sphere_μB": 1.56}, "ground_state": {"method": "r²SCAN", "program": "dft", "energy_above_hull_meV_per_atom": 95, "magnetic_order": "antiferromagnetic"}, "notes_on_the_results": {"notes": ["In the calculated order, spins are opposed in 2/3 of the Fe–Fe pairs at 4.55 Å and in none at 6.43 Å. The real crystal's pattern can be another.", "It isn't an altermagnet, since a translation takes one spin's atoms to the other's, which makes the two spins' bands the same at every k-point. None of the orders that were searched is one.", "The remaining notes are on the crystal's structure and ground state.", "In its magnetic order, a distortion strains the crystal by up to 0.4%, which is averaged out in the structure that is given."]}}